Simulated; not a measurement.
{"formula": "Cs2AgSbCl6", "space_group": "Fm-3m", "property": "an insulator's quasiparticle gap, as photoemission measures it", "method": {"name": "G₀W₀, starting from the crystal as relaxed in r²SCAN+rVV10", "program": "dft", "settings": {"start": "r²SCAN"}, "as_run": ["G₀W₀ from r²SCAN, by the DFT code, on the structure that r²SCAN+rVV10 relaxed in the DFT code, with the screening's full dependence on frequency and without spin–orbit coupling or phonons."], "by_quantity": ["band gap, least direct gap: G₀W₀ from r²SCAN"], "in_general": "One step of many-body perturbation theory corrects a starting functional's band edges for screened exchange and correlation. Excitons, phonons and spin–orbit coupling, which usually lower absorption edges, are left out. Started from r²SCAN it averaged 0.1 eV above 24 simple solids' measured gaps, and started from HSE06 0.3, scattering by 0.2. Those tests extrapolated the basis, where this calculation takes the DFT code's correction for it, and their errors needn't hold where compact d or f levels form a band edge. The DFT code calculates the quasiparticle levels. Our own scripts extrapolate them in k-points, apply the DFT code's correction for the incomplete basis, interpolate the corrections onto the crystal's denser bands, and for heavy atoms may estimate spin–orbit coupling from its effect in r²SCAN."}, "notes": ["G₀W₀ from r²SCAN, by the DFT code, on the structure that r²SCAN+rVV10 relaxed in the DFT code, with the screening's full dependence on frequency and without spin–orbit coupling or phonons."], "caution": "Some of these results are doubtful; see the notes after them.", "structure": {"cell": {"a": 10.616}, "sites": [["Cs", "8c", 0.25, 0.25, 0.25], ["Ag", "4a", 0, 0, 0], ["Sb", "4b", 0.5, 0.5, 0.5], ["Cl", "24e", 0.2512, 0, 0]], "relaxed_in": "r²SCAN+rVV10", "starting_structure": "a measured one from the Crystallography Open Database"}, "values": {"band_gap_by_G₀W₀_from_r²SCAN_in_eV": 2.94, "least_direct_gap_by_G₀W₀_from_r²SCAN_in_eV": 3.98, "excess_of_the_least_direct_gap_over_the_band_gap_by_G₀W₀_from_r²SCAN_in_eV": 1.03}, "notes_on_the_results": {"notes": ["Band gap by G₀W₀: 2.94 eV, indirect, from X to L. The least direct gap is 3.98 eV, at a point near k = (0.78, 0.44, 0.22). Here k is in the reciprocal axes of the conventional cell.", "In r²SCAN without rVV10, G₀W₀'s two edge states lie 1.58 eV apart. The quasiparticles' weights Z are 0.77 at the top and 0.79 at the bottom.", "Convergence: 16 k-points, with the screening and the empty bands cut off at 100 eV, give an unconverged 2.50 eV between the final edge states. Extrapolating the mesh, from 8 and 16 points, changes that by 0.00 eV. The DFT code's own correction for the incomplete basis, taken from two further runs on that finer mesh, one without it and one with it and with the program's own choice of bands and screening cutoff, changes those states' separation by +0.44 eV. An edge lies between the mesh's points, where the correction is interpolated. The numerical error is about ±0.25 eV, mostly from the basis. That error's share from the basis isn't measured for this crystal, but is taken as 40% of the correction, and at least 0.25 eV.", "The compact d levels of Ag converge very slowly with the basis in GW, so where they form a band edge, the gap rests on the DFT code's correction for that basis, and may be off by a few tenths of an eV. Spin–orbit coupling narrows r²SCAN's gap by 0.04 eV, and with its effect on each edge G₀W₀ would give about 2.90 eV."], "on_the_method": {"caveats": ["The compact d levels of Ag converge very slowly with the basis in GW, so where they form a band edge, the gap rests on the DFT code's correction for that basis, and may be off by a few tenths of an eV.", "An edge lies between the mesh's points, where the correction is interpolated. The numerical error is about ±0.25 eV, mostly from the basis. That error's share from the basis isn't measured for this crystal, but is taken as 40% of the correction, and at least 0.25 eV."], "uncertainty_of_the_calculation": {"band gap": "0.25 eV"}}}, "run_times": {"this_calculation": ["G₀W₀@r²SCAN quasiparticle energies with their ground state, 2 runs (10 atoms, 726 bands, 100 eV screening cutoff): 13 s (2×2×2 k-mesh) and 27 s (16 k-points) on 4 vCPUs.", "G₀W₀@r²SCAN quasiparticle energies without the basis correction, with their ground state (10 atoms, 16 k-points, 726 bands, 100 eV screening cutoff): 28 s on 4 vCPUs (Intel Xeon).", "G₀W₀@r²SCAN quasiparticle energies with the basis correction, with their ground state (10 atoms, 16 k-points, 405 bands, 101 eV screening cutoff): 24 s on 4 vCPUs (Intel Xeon).", "r²SCAN+rVV10 single point with band energies, 2 runs (10 atoms, 3×3×3 k-mesh, bands at 1 k-point): 6 to 9 s each on 4 vCPUs (Intel Xeon).", "r²SCAN single point, 2 runs (10 atoms): 5 s (3×3×3 k-mesh) and 6 s (5×5×5 k-mesh) on 4 vCPUs (AMD EPYC).", "r²SCAN single point with band energies, 3 runs (10 atoms, 3×3×3 k-mesh): from 6 s (bands at 1 k-point) to 8 s (bands at 14 k-points) on 4 vCPUs, summing to 22 s.", "r²SCAN+SOC single point with band energies (10 atoms, 3×3×3 k-mesh, with a search for the band edges over many further k-points): 11 s on 16 vCPUs (Intel Xeon).", "Together these used 12 vCPU-minutes."]}}